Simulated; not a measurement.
{"pair": "Al–Ca", "atomic_numbers": [13, 20], "series": ["Short-range repulsion between Al and another atom", "Short-range repulsion between Ca and another atom"], "about": "The energy of two neutral atoms as they're pushed together, over that of the separate atoms in the same method. It sets how an ion scatters and slows in plasma etching, sputtering and implantation. Each value is that of the lowest electronic state found with the nuclei at rest. A real collision can be too fast to stay in that state, and can eject electrons, and in a solid the neighbours change the last few eV.", "method": "All-electron calculations in PySCF, spin-unrestricted, with scalar relativity (spin-free X2C), Gaussian nuclei, density fitting and no spin–orbit coupling. The basis is Dyall's uncontracted all-electron triple-zeta one, to which we added even-tempered diffuse functions, and d and f functions in its gaps. It has no counterpoise correction. Of the functionals, r²SCAN is the main one, and only ωB97M-V has a term for dispersion.", "search": "At each distance r²SCAN searched the spins and the numbers of filled σ, π, δ and φ orbitals, in the like double-zeta basis, with real orbitals and the symmetry C2v. It moved one electron at a time, tried the neighbouring distances' configurations and orbitals, and tried opposite spins on the two atoms. The other methods ranked up to twelve of its configurations within 2 eV of its lowest, in that basis. Its own lowest few and each of theirs were then run in the triple-zeta basis, where each method gives its lowest. They all start from r²SCAN's orbitals, so they can miss a state that it puts higher or lacks, as where Hartree–Fock would part the two spins further, or slide into another of the same symmetry. No solution's stability was tested, so one may be a saddle point, and too high. For each free atom, up to eight within 2 eV were run in every method. A d-block atom was also run from every high-spin filling of its s and d orbitals, and of their hybrids. Under about 100 eV, Hartree–Fock then made a like search of its own for the pair, and gives the lower of its two results. MP2 and CCSD(T) weren't run on that search's states.", "correlated_methods": "CCSD(T) is unrestricted MP2 in the triple-zeta basis, plus the difference between CCSD(T) and MP2 in the double-zeta one, without its highest empty orbitals. For the pair it's the lowest over the configurations that are lowest in r²SCAN, ωB97M-V or MP2. A run with an amplitude over 0.6 has broken down, and isn't counted, for the pair or for an atom. CCSD(T) also needs the same Hartree–Fock determinant in both bases. So under 100 eV it isn't given where a jump in the difference between their MP2 correlation energies suggests otherwise, as at about 0.2% of points. MP2 and CCSD(T) correlate all 33 electrons.", "formulas": "ZBL, Kr–C and Molière aren't calculations of this pair. They're the general screened Coulomb formulas that simulators of sputtering and implantation use, with the last two on Firsov's screening length, as in SDTrimSP's manual (Mutzke et al., report IPP 2019-02).", "numerical_checks": "A sample of 89 pairs was searched again, about twice as widely. Atoms with open d shells are the hardest to search, and there is one such atom in 39 of those pairs, and two in 14. Of the sample's 1845 distances, the second search was over 0.05 eV lower at 5 (at worst by 0.08 eV, for Mg–La at 2.2 Å, or 4% of its energy of 2.11 eV), and the first at 4 (at worst by 0.12 eV, for Br–Zr at 2 Å, or 7.1% of its energy of -1.67 eV). At 24 test geometries of 12 pairs, a much finer grid, exact integrals on the same density, and dropping fewer nearly dependent functions each moved r²SCAN's repulsion by at most 0.004 eV, and at most 0.7%.", "lab_check": "This sort of pair hasn't been checked against measurements, which we have only for pairs of noble gases. Pairs of noble gases missed our check against 26 curves of 14 pairs, which were fitted to the scattering of fast beams between 1954 and 1974, and mostly come from one review (Leonas, Sov. Phys. Usp. 15, 266 (1973)). At the middles of those curves, from 0.4 to 78 eV, r²SCAN's closest approach is off by a mean 5.4% (the mark was 5%, the signed mean is +3.7% and the worst 13%), CCSD(T)'s by 5.4% and the ZBL formula's by 9.7%. In its changes between pairs, of a mean 0.61 Å, r²SCAN is off by 21% (the mark was a third), with the right sign in 219 of the 222 over 0.1 Å.", "doubts": ["Some of these results are doubtful; see the notes after them."], "free_atoms_in_r²SCAN": {"Al": {"spin": 1, "highest_filled_level_eV": -3.33}, "Ca": {"spin": 0, "highest_filled_level_eV": -3.83}}, "energies_eV": [{"distance_Å": 0.15, "r²SCAN": 9319.2, "LDA": 9304.5, "PBE0": 9318.5, "ωB97M-V": 9323.3, "Hartree–Fock": 9331.6, "MP2": 9323.2, "CCSD(T)": 9324.6, "ZBL": 8978.8, "Kr–C": 9241.4, "Molière": 8858.5}, {"distance_Å": 0.2, "r²SCAN": 5355.9, "LDA": 5343.1, "PBE0": 5354.9, "ωB97M-V": 5358.7, "Hartree–Fock": 5365.8, "MP2": 5357.5, "CCSD(T)": 5358.9, "ZBL": 5203.4, "Kr–C": 5418.2, "Molière": 5221.7}, {"distance_Å": 0.25, "r²SCAN": 3367.3, "LDA": 3355.8, "PBE0": 3366.2, "ωB97M-V": 3369.4, "Hartree–Fock": 3375.5, "MP2": 3368.2, "CCSD(T)": 3369.4, "ZBL": 3272.5, "Kr–C": 3462.0, "Molière": 3376.9}, {"distance_Å": 0.3, "r²SCAN": 2289.6, "LDA": 2278.9, "PBE0": 2288.4, "ωB97M-V": 2291.3, "Hartree–Fock": 2297.3, "MP2": 2290.5, "CCSD(T)": 2291.6, "ZBL": 2174.0, "Kr–C": 2338.8, "Molière": 2326.8}, {"distance_Å": 0.35, "r²SCAN": 1652.5, "LDA": 1642.9, "PBE0": 1652.2, "ωB97M-V": 1654.4, "Hartree–Fock": 1662.4, "MP2": 1654.6, "CCSD(T)": 1655.7, "ZBL": 1503.6, "Kr–C": 1643.1, "Molière": 1678.0}, {"distance_Å": 0.4, "r²SCAN": 1183.3, "LDA": 1175.6, "PBE0": 1183.0, "ωB97M-V": 1184.9, "Hartree–Fock": 1191.7, "MP2": 1184.4, "CCSD(T)": 1185.6, "ZBL": 1073.2, "Kr–C": 1188.6, "Molière": 1251.4}, {"distance_Å": 0.45, "r²SCAN": 854.4, "LDA": 848.4, "PBE0": 854.2, "ωB97M-V": 855.7, "Hartree–Fock": 860.6, "MP2": 855.4, "CCSD(T)": 856.0, "ZBL": 785.7, "Kr–C": 879.9, "Molière": 957.0}, {"distance_Å": 0.5, "r²SCAN": 631.4, "LDA": 626.4, "PBE0": 631.4, "ωB97M-V": 632.6, "Hartree–Fock": 637.1, "MP2": 632.3, "CCSD(T)": 632.8, "ZBL": 587.4, "Kr–C": 663.7, "Molière": 745.9}, {"distance_Å": 0.6, "r²SCAN": 371.4, "LDA": 367.4, "PBE0": 371.6, "ωB97M-V": 372.5, "Hartree–Fock": 376.6, "MP2": 372.5, "CCSD(T)": 372.7, "ZBL": 345.2, "Kr–C": 395.2, "Molière": 472.1}, {"distance_Å": 0.7, "r²SCAN": 238.5, "LDA": 235.1, "PBE0": 238.7, "ωB97M-V": 239.4, "Hartree–Fock": 243.5, "MP2": 239.7, "CCSD(T)": 239.8, "ZBL": 213.6, "Kr–C": 246.8, "Molière": 310.2}, {"distance_Å": 0.8, "r²SCAN": 163.9, "LDA": 160.9, "PBE0": 164.1, "ωB97M-V": 164.7, "Hartree–Fock": 167.7, "MP2": 165.2, "CCSD(T)": 165.1, "ZBL": 137.3, "Kr–C": 160.0, "Molière": 209.0}, {"distance_Å": 0.9, "r²SCAN": 114.9, "LDA": 112.7, "PBE0": 115.3, "ωB97M-V": 116.0, "Hartree–Fock": 118.9, "MP2": 116.6, "CCSD(T)": 116.5, "ZBL": 90.91, "Kr–C": 106.9, "Molière": 143.3}, {"distance_Å": 1.0, "r²SCAN": 78.75, "LDA": 77.0, "PBE0": 79.27, "ωB97M-V": 80.11, "Hartree–Fock": 83.03, "MP2": 80.69, "CCSD(T)": 80.75, "ZBL": 61.62, "Kr–C": 73.04, "Molière": 99.57}, {"distance_Å": 1.1, "r²SCAN": 53.1, "LDA": 51.59, "PBE0": 53.64, "ωB97M-V": 54.27, "Hartree–Fock": 56.89, "MP2": 54.95, "CCSD(T)": 54.77, "ZBL": 42.6, "Kr–C": 50.88, "Molière": 69.92}, {"distance_Å": 1.2, "r²SCAN": 35.59, "LDA": 34.27, "PBE0": 36.07, "ωB97M-V": 36.57, "Hartree–Fock": 39.11, "MP2": 37.4, "CCSD(T)": 37.13, "ZBL": 29.94, "Kr–C": 35.98, "Molière": 49.52}, {"distance_Å": 1.3, "r²SCAN": 24.09, "LDA": 23.06, "PBE0": 24.62, "ωB97M-V": 25.06, "Hartree–Fock": 27.33, "MP2": 25.45, "CCSD(T)": 25.55, "ZBL": 21.36, "Kr–C": 25.75, "Molière": 35.32}, {"distance_Å": 1.4, "r²SCAN": 16.63, "LDA": 15.83, "PBE0": 17.19, "ωB97M-V": 17.6, "Hartree–Fock": 19.56, "MP2": 18.02, "CCSD(T)": 18.1, "ZBL": 15.45, "Kr–C": 18.62, "Molière": 25.34}, {"distance_Å": 1.5, "r²SCAN": 11.73, "LDA": 11.1, "PBE0": 12.3, "ωB97M-V": 12.7, "Hartree–Fock": 14.35, "MP2": 13.16, "CCSD(T)": 13.22, "ZBL": 11.31, "Kr–C": 13.57, "Molière": 18.28}, {"distance_Å": 1.6, "r²SCAN": 8.445, "LDA": 7.948, "PBE0": 9.021, "ωB97M-V": 9.419, "Hartree–Fock": 10.74, "MP2": 9.899, "CCSD(T)": 9.91, "ZBL": 8.372, "Kr–C": 9.953, "Molière": 13.24}, {"distance_Å": 1.8, "r²SCAN": 4.42, "LDA": 4.109, "PBE0": 4.916, "ωB97M-V": 5.445, "Hartree–Fock": 6.189, "MP2": 5.758, "CCSD(T)": 5.717, "ZBL": 4.734, "Kr–C": 5.443, "Molière": 7.029}, {"distance_Å": 2.0, "r²SCAN": 1.963, "LDA": 1.755, "PBE0": 2.419, "ωB97M-V": 2.992, "Hartree–Fock": 3.509, "MP2": 3.196, "CCSD(T)": 3.171, "ZBL": 2.777, "Kr–C": 3.024, "Molière": 3.778}, {"distance_Å": 2.2, "r²SCAN": 0.493, "LDA": 0.372, "PBE0": 0.924, "ωB97M-V": 1.523, "Hartree–Fock": 1.897, "MP2": 1.611, "CCSD(T)": 1.637, "ZBL": 1.681, "Kr–C": 1.701, "Molière": 2.051}, {"distance_Å": 2.4, "r²SCAN": -0.318, "LDA": -0.349, "PBE0": 0.112, "ωB97M-V": 0.721, "Hartree–Fock": 0.924, "MP2": 0.699, "CCSD(T)": 0.762, "ZBL": 1.045, "Kr–C": 0.966, "Molière": 1.123}, {"distance_Å": 2.6, "r²SCAN": -0.674, "LDA": -0.634, "PBE0": -0.237, "ωB97M-V": 0.229, "Hartree–Fock": 0.403, "MP2": 0.308, "CCSD(T)": 0.214, "ZBL": 0.664, "Kr–C": 0.552, "Molière": 0.619}], "closest_approach": {"about": "The turning point of a head-on collision with that energy in the centre-of-mass frame, by interpolating each method's energies.", "values": [{"energy_eV": 1, "distance_Å": {"r²SCAN": 2.117, "LDA": 2.094, "PBE0": 2.186, "ωB97M-V": 2.319, "Hartree–Fock": 2.379, "MP2": 2.316, "CCSD(T)": 2.337, "ZBL": 2.419, "Kr–C": 2.388, "Molière": 2.439}, "formulas'_errors_in_%_of_r²SCAN's_distance": {"ZBL": 14.2, "Kr–C": 12.8, "Molière": 15.2}, "of_the_methods_but_Hartree–Fock": {"spread_in_%_of_r²SCAN's_distance": 11.5, "against_ZBL": "all stop the atoms closer together"}}, {"energy_eV": 3, "distance_Å": {"r²SCAN": 1.903, "LDA": 1.882, "PBE0": 1.944, "ωB97M-V": 1.999, "Hartree–Fock": 2.053, "MP2": 2.02, "CCSD(T)": 2.018, "ZBL": 1.97, "Kr–C": 2.003, "Molière": 2.075}, "formulas'_errors_in_%_of_r²SCAN's_distance": {"ZBL": 3.5, "Kr–C": 5.2, "Molière": 9.0}, "of_the_methods_but_Hartree–Fock": {"spread_in_%_of_r²SCAN's_distance": 7.3, "against_ZBL": "they disagree on the sign"}}, {"energy_eV": 10, "distance_Å": {"r²SCAN": 1.548, "LDA": 1.531, "PBE0": 1.566, "ωB97M-V": 1.579, "Hartree–Fock": 1.625, "MP2": 1.596, "CCSD(T)": 1.597, "ZBL": 1.54, "Kr–C": 1.598, "Molière": 1.688}, "formulas'_errors_in_%_of_r²SCAN's_distance": {"ZBL": -0.5, "Kr–C": 3.3, "Molière": 9.0}, "of_the_methods_but_Hartree–Fock": {"spread_in_%_of_r²SCAN's_distance": 4.3, "against_ZBL": "they disagree on the sign"}}, {"energy_eV": 30, "distance_Å": {"r²SCAN": 1.243, "LDA": 1.233, "PBE0": 1.248, "ωB97M-V": 1.252, "Hartree–Fock": 1.273, "MP2": 1.256, "CCSD(T)": 1.256, "ZBL": 1.199, "Kr–C": 1.254, "Molière": 1.349}, "formulas'_errors_in_%_of_r²SCAN's_distance": {"ZBL": -3.5, "Kr–C": 0.9, "Molière": 8.5}, "of_the_methods_but_Hartree–Fock": {"spread_in_%_of_r²SCAN's_distance": 1.9, "against_ZBL": "all stop the atoms farther apart"}}, {"energy_eV": 100, "distance_Å": {"r²SCAN": 0.937, "LDA": 0.932, "PBE0": 0.939, "ωB97M-V": 0.941, "Hartree–Fock": 0.949, "MP2": 0.942, "CCSD(T)": 0.942, "ZBL": 0.876, "Kr–C": 0.917, "Molière": 0.999}, "formulas'_errors_in_%_of_r²SCAN's_distance": {"ZBL": -6.5, "Kr–C": -2.2, "Molière": 6.5}, "of_the_methods_but_Hartree–Fock": {"spread_in_%_of_r²SCAN's_distance": 1.1, "against_ZBL": "all stop the atoms farther apart"}}, {"energy_eV": 300, "distance_Å": {"r²SCAN": 0.646, "LDA": 0.643, "PBE0": 0.646, "ωB97M-V": 0.647, "Hartree–Fock": 0.65, "MP2": 0.647, "CCSD(T)": 0.647, "ZBL": 0.628, "Kr–C": 0.657, "Molière": 0.708}, "formulas'_errors_in_%_of_r²SCAN's_distance": {"ZBL": -2.7, "Kr–C": 1.8, "Molière": 9.6}, "of_the_methods_but_Hartree–Fock": {"spread_in_%_of_r²SCAN's_distance": 0.6, "against_ZBL": "all stop the atoms farther apart"}}, {"energy_eV": 1000, "distance_Å": {"r²SCAN": 0.4255, "LDA": 0.4245, "PBE0": 0.4255, "ωB97M-V": 0.4257, "Hartree–Fock": 0.4266, "MP2": 0.4257, "CCSD(T)": 0.4258, "ZBL": 0.411, "Kr–C": 0.4283, "Molière": 0.4415}, "formulas'_errors_in_%_of_r²SCAN's_distance": {"ZBL": -3.4, "Kr–C": 0.7, "Molière": 3.8}, "of_the_methods_but_Hartree–Fock": {"spread_in_%_of_r²SCAN's_distance": 0.3, "against_ZBL": "all stop the atoms farther apart"}}, {"energy_eV": 3000, "distance_Å": {"r²SCAN": 0.2641, "LDA": 0.2636, "PBE0": 0.264, "ωB97M-V": 0.2642, "Hartree–Fock": 0.2644, "MP2": 0.2641, "CCSD(T)": 0.2642, "ZBL": 0.2602, "Kr–C": 0.2676, "Molière": 0.2651}, "formulas'_errors_in_%_of_r²SCAN's_distance": {"ZBL": -1.5, "Kr–C": 1.3, "Molière": 0.4}, "of_the_methods_but_Hartree–Fock": {"spread_in_%_of_r²SCAN's_distance": 0.2, "against_ZBL": "all stop the atoms farther apart"}}]}, "momentum_transfer_cross_section": {"about": "The classical scattering integral of 1 − cos θ over the impact area, at that energy in the centre-of-mass frame, by our own quadrature. A calculated curve counts only where it's positive, so the pair's attraction is left out. The nuclear stopping is the energy that the moving atom loses to one at rest, integrated over the impact area, and so is that area times half its loss in a head-on collision. It's for the elements' mean masses, and leaves out electronic stopping.", "values": [{"energy_eV": 100, "area_Å²": {"r²SCAN": 3.34, "LDA": 3.3, "PBE0": 3.35, "ωB97M-V": 3.36, "Hartree–Fock": 3.43, "MP2": 3.38, "CCSD(T)": 3.37, "ZBL": 2.95, "Kr–C": 3.24, "Molière": 3.82}, "formulas'_errors_in_%_of_r²SCAN's_area": {"ZBL": -11.6, "Kr–C": -3.0, "Molière": 14.5}, "nuclear_stopping": {"Al on Ca": {"energy_in_the_laboratory_eV": 167, "eV_Å²": {"r²SCAN": 269.0, "ZBL": 237.0}}, "Ca on Al": {"energy_in_the_laboratory_eV": 249, "eV_Å²": {"r²SCAN": 399.0, "ZBL": 353.0}}}}, {"energy_eV": 300, "area_Å²": {"r²SCAN": 1.75, "LDA": 1.73, "PBE0": 1.75, "ωB97M-V": 1.75, "Hartree–Fock": 1.77, "MP2": 1.75, "CCSD(T)": 1.75, "ZBL": 1.58, "Kr–C": 1.73, "Molière": 2.04}, "formulas'_errors_in_%_of_r²SCAN's_area": {"ZBL": -9.6, "Kr–C": -0.9, "Molière": 17.0}, "nuclear_stopping": {"Al on Ca": {"energy_in_the_laboratory_eV": 502, "eV_Å²": {"r²SCAN": 422.0, "ZBL": 381.0}}, "Ca on Al": {"energy_in_the_laboratory_eV": 746, "eV_Å²": {"r²SCAN": 626.0, "ZBL": 566.0}}}}, {"energy_eV": 1000, "area_Å²": {"r²SCAN": 0.756, "LDA": 0.752, "PBE0": 0.756, "ωB97M-V": 0.757, "Hartree–Fock": 0.761, "MP2": 0.756, "CCSD(T)": 0.757, "ZBL": 0.714, "Kr–C": 0.779, "Molière": 0.867}, "formulas'_errors_in_%_of_r²SCAN's_area": {"ZBL": -5.6, "Kr–C": 3.1, "Molière": 14.7}, "nuclear_stopping": {"Al on Ca": {"energy_in_the_laboratory_eV": 1673, "eV_Å²": {"r²SCAN": 608.0, "ZBL": 574.0}}, "Ca on Al": {"energy_in_the_laboratory_eV": 2485, "eV_Å²": {"r²SCAN": 904.0, "ZBL": 853.0}}}}, {"energy_eV": 3000, "area_Å²": {"r²SCAN": 0.325, "LDA": 0.324, "PBE0": 0.325, "ωB97M-V": 0.325, "Hartree–Fock": 0.326, "MP2": 0.325, "CCSD(T)": 0.325, "ZBL": 0.307, "Kr–C": 0.329, "Molière": 0.337}, "formulas'_errors_in_%_of_r²SCAN's_area": {"ZBL": -5.7, "Kr–C": 1.3, "Molière": 3.6}, "nuclear_stopping": {"Al on Ca": {"energy_in_the_laboratory_eV": 5020, "eV_Å²": {"r²SCAN": 785.0, "ZBL": 740.0}}, "Ca on Al": {"energy_in_the_laboratory_eV": 7456, "eV_Å²": {"r²SCAN": 1170.0, "ZBL": 1100.0}}}}]}, "electronic_states": {"about": "In r²SCAN. The screening is the energy as a share of the bare nuclei's repulsion. The spin is the excess of electrons with one spin over those with the other, or 2S. Where S² is well over S(S + 1), the determinant mixes several spin states, and its spin needn't be the true ground state's. Other methods' spins are given where their lowest configuration's differs. A dipole is positive if the second atom's end is. The next configuration's energy is over the lowest's, and is given only where one that was run lies within 1 eV. It has to differ in its numbers of σ, π, δ or φ electrons, or of doubly filled orbitals.", "values": [{"distance_Å": 0.15, "screening": 0.373, "electrons": "16 σ, 13 π, 4 δ", "spin": 3, "S²": 3.75, "highest_filled_level_eV": -3.71, "dipole_D": -1.51, "next_configuration_eV": 0.59, "starts_tried": 12}, {"distance_Å": 0.2, "screening": 0.286, "electrons": "17 σ, 12 π, 4 δ", "spin": 1, "S²": 0.75, "highest_filled_level_eV": -2.6, "dipole_D": -3.17, "next_configuration_eV": 0.52, "starts_tried": 6}, {"distance_Å": 0.25, "screening": 0.225, "electrons": "17 σ, 12 π, 4 δ", "spin": 1, "S²": 0.75, "highest_filled_level_eV": -2.39, "dipole_D": -3.72, "next_configuration_eV": 0.37, "starts_tried": 6}, {"distance_Å": 0.3, "screening": 0.183, "electrons": "17 σ, 12 π, 4 δ", "spin": 1, "S²": 0.75, "highest_filled_level_eV": -2.3, "dipole_D": -4.04, "next_configuration_eV": 0.14, "starts_tried": 7}, {"distance_Å": 0.35, "screening": 0.154, "electrons": "17 σ, 12 π, 4 δ", "spin": 1, "S²": 0.75, "highest_filled_level_eV": -2.11, "dipole_D": -1.36, "next_configuration_eV": 0.37, "starts_tried": 7}, {"distance_Å": 0.4, "screening": 0.126, "electrons": "17 σ, 12 π, 4 δ", "spin": 1, "S²": 0.75, "highest_filled_level_eV": -5.33, "dipole_D": -0.56, "starts_tried": 8}, {"distance_Å": 0.45, "screening": 0.103, "electrons": "18 σ, 12 π, 3 δ", "spin": 1, "S²": 0.75, "highest_filled_level_eV": -5.94, "dipole_D": 1.84, "next_configuration_eV": 0.4, "starts_tried": 8}, {"distance_Å": 0.5, "screening": 0.0843, "electrons": "18 σ, 12 π, 3 δ", "spin": 1, "S²": 0.75, "highest_filled_level_eV": -5.75, "dipole_D": 2.04, "starts_tried": 8}, {"distance_Å": 0.6, "screening": 0.0595, "electrons": "18 σ, 12 π, 3 δ", "spin": 1, "S²": 0.75, "highest_filled_level_eV": -4.71, "dipole_D": 2.67, "starts_tried": 14}, {"distance_Å": 0.7, "screening": 0.0446, "electrons": "18 σ, 12 π, 3 δ", "spin": 1, "S²": 0.75, "highest_filled_level_eV": -3.47, "dipole_D": 3.06, "starts_tried": 16}, {"distance_Å": 0.8, "screening": 0.035, "electrons": "18 σ, 12 π, 3 δ", "spin": 1, "S²": 0.75, "highest_filled_level_eV": -2.54, "dipole_D": 2.94, "spin_in_other_methods": {"Hartree–Fock": 3}, "next_configuration_eV": 0.04, "starts_tried": 22}, {"distance_Å": 0.9, "screening": 0.0276, "electrons": "18 σ, 13 π, 2 δ", "spin": 3, "S²": 3.8, "highest_filled_level_eV": -3.08, "dipole_D": 4.36, "next_configuration_eV": 0.55, "starts_tried": 24}, {"distance_Å": 1.0, "screening": 0.021, "electrons": "18 σ, 14 π, 1 δ", "spin": 3, "S²": 3.81, "highest_filled_level_eV": -3.09, "dipole_D": 4.37, "next_configuration_eV": 0.85, "starts_tried": 17}, {"distance_Å": 1.1, "screening": 0.0156, "electrons": "18 σ, 14 π, 1 δ", "spin": 3, "S²": 3.81, "highest_filled_level_eV": -2.34, "dipole_D": 4.35, "spin_in_other_methods": {"LDA": 1, "PBE0": 1, "ωB97M-V": 1, "Hartree–Fock": 1, "CCSD(T)": 1}, "next_configuration_eV": 0.11, "starts_tried": 21}, {"distance_Å": 1.2, "screening": 0.0114, "electrons": "18 σ, 15 π", "spin": 1, "S²": 0.9, "highest_filled_level_eV": -2.53, "dipole_D": 5.22, "next_configuration_eV": 0.36, "starts_tried": 17}, {"distance_Å": 1.3, "screening": 0.00837, "electrons": "18 σ, 15 π", "spin": 1, "S²": 0.8, "highest_filled_level_eV": -2.59, "dipole_D": 5.66, "next_configuration_eV": 0.47, "starts_tried": 14}, {"distance_Å": 1.4, "screening": 0.00622, "electrons": "18 σ, 15 π", "spin": 1, "S²": 0.79, "highest_filled_level_eV": -2.64, "dipole_D": 6.04, "next_configuration_eV": 0.44, "starts_tried": 16}, {"distance_Å": 1.5, "screening": 0.0047, "electrons": "18 σ, 15 π", "spin": 1, "S²": 0.79, "highest_filled_level_eV": -2.65, "dipole_D": 6.37, "next_configuration_eV": 0.36, "starts_tried": 16}, {"distance_Å": 1.6, "screening": 0.00361, "electrons": "18 σ, 15 π", "spin": 1, "S²": 0.78, "highest_filled_level_eV": -2.61, "dipole_D": 6.64, "next_configuration_eV": 0.22, "starts_tried": 16}, {"distance_Å": 1.8, "screening": 0.00212, "electrons": "19 σ, 14 π", "spin": 3, "S²": 3.76, "highest_filled_level_eV": -3.29, "dipole_D": 1.22, "spin_in_other_methods": {"Hartree–Fock": 1}, "next_configuration_eV": 0.14, "starts_tried": 17}, {"distance_Å": 2.0, "screening": 0.00105, "electrons": "19 σ, 14 π", "spin": 3, "S²": 3.76, "highest_filled_level_eV": -3.43, "dipole_D": 2.08, "spin_in_other_methods": {"Hartree–Fock": 1}, "next_configuration_eV": 0.57, "starts_tried": 16}, {"distance_Å": 2.2, "screening": 0.00029, "electrons": "19 σ, 14 π", "spin": 3, "S²": 3.75, "highest_filled_level_eV": -3.62, "dipole_D": 3.14, "starts_tried": 17}, {"distance_Å": 2.4, "screening": -0.000204, "electrons": "19 σ, 14 π", "spin": 3, "S²": 3.76, "highest_filled_level_eV": -3.63, "dipole_D": 3.96, "next_configuration_eV": 0.67, "starts_tried": 18}, {"distance_Å": 2.6, "screening": -0.000468, "electrons": "19 σ, 14 π", "spin": 3, "S²": 3.76, "highest_filled_level_eV": -3.42, "dipole_D": 4.54, "spin_in_other_methods": {"ωB97M-V": 1, "Hartree–Fock": 1, "CCSD(T)": 1}, "next_configuration_eV": 0.29, "starts_tried": 23}]}, "convergence_with_the_basis": [{"distance_Å": 0.25, "r²SCAN_eV": {"double_zeta": 3397.8, "triple_zeta": 3367.3, "quadruple_zeta": 3365.3}, "triple_over_quadruple_in_%": 0.1}, {"distance_Å": 0.7, "r²SCAN_eV": {"double_zeta": 242.9, "triple_zeta": 238.5, "quadruple_zeta": 238.2}, "triple_over_quadruple_in_%": 0.1}, {"distance_Å": 1.2, "r²SCAN_eV": {"double_zeta": 36.15, "triple_zeta": 35.59, "quadruple_zeta": 35.53}, "triple_over_quadruple_in_%": 0.2}, {"distance_Å": 2.0, "r²SCAN_eV": {"double_zeta": 2.11, "triple_zeta": 1.963, "quadruple_zeta": 1.953}, "triple_over_quadruple_in_%": 0.5}], "against_VASP": {"about": "How close VASP's PAW files can come. These are other runs than those above: r²SCAN without spin and with Fermi smearing of 0.3 eV, for the pair and its atoms, so that both codes treat spin and occupations alike. The values are free energies. VASP had its PBE-made files, a cubic box of 11 Å and the stated cutoff. Its error is against PySCF with all electrons, and includes those of its frozen cores, its overlapping spheres, its cutoff and its box, and that of PySCF's basis. The box's reached 3.5% in tests with Cs, at 3 eV. VASP's error is given as a percentage only where the all-electron repulsion is over 3 eV. A null is a run that didn't converge or finish, as VASP's may not where its spheres overlap far.", "values": [{"distance_Å": 0.7, "all_electrons_eV": 238.8, "VASP_eV": {"Al and Ca_pv at 400 eV": 46.79, "Al and Ca_sv at 400 eV": 95.98, "Al_sv_GW and Ca_sv_GW at 900 eV": 245.2}, "error_in_%": {"Al and Ca_pv at 400 eV": -80.4, "Al and Ca_sv at 400 eV": -59.8, "Al_sv_GW and Ca_sv_GW at 900 eV": 2.7}}, {"distance_Å": 0.8, "all_electrons_eV": 164.0, "VASP_eV": {"Al and Ca_pv at 400 eV": 29.03, "Al and Ca_sv at 400 eV": 67.04, "Al_sv_GW and Ca_sv_GW at 900 eV": 151.2}, "error_in_%": {"Al and Ca_pv at 400 eV": -82.3, "Al and Ca_sv at 400 eV": -59.1, "Al_sv_GW and Ca_sv_GW at 900 eV": -7.8}}, {"distance_Å": 0.9, "all_electrons_eV": 115.6, "VASP_eV": {"Al and Ca_pv at 400 eV": 21.53, "Al and Ca_sv at 400 eV": 51.98, "Al_sv_GW and Ca_sv_GW at 900 eV": 97.91}, "error_in_%": {"Al and Ca_pv at 400 eV": -81.4, "Al and Ca_sv at 400 eV": -55.0, "Al_sv_GW and Ca_sv_GW at 900 eV": -15.3}}, {"distance_Å": 1.0, "all_electrons_eV": 79.54, "VASP_eV": {"Al and Ca_pv at 400 eV": 18.98, "Al and Ca_sv at 400 eV": 44.15, "Al_sv_GW and Ca_sv_GW at 900 eV": 69.35}, "error_in_%": {"Al and Ca_pv at 400 eV": -76.1, "Al and Ca_sv at 400 eV": -44.5, "Al_sv_GW and Ca_sv_GW at 900 eV": -12.8}}, {"distance_Å": 1.1, "all_electrons_eV": 53.32, "VASP_eV": {"Al and Ca_pv at 400 eV": 18.26, "Al and Ca_sv at 400 eV": 37.58, "Al_sv_GW and Ca_sv_GW at 900 eV": 49.71}, "error_in_%": {"Al and Ca_pv at 400 eV": -65.7, "Al and Ca_sv at 400 eV": -29.5, "Al_sv_GW and Ca_sv_GW at 900 eV": -6.8}}, {"distance_Å": 1.2, "all_electrons_eV": 35.68, "VASP_eV": {"Al and Ca_pv at 400 eV": 17.45, "Al and Ca_sv at 400 eV": 29.21, "Al_sv_GW and Ca_sv_GW at 900 eV": 34.71}, "error_in_%": {"Al and Ca_pv at 400 eV": -51.1, "Al and Ca_sv at 400 eV": -18.1, "Al_sv_GW and Ca_sv_GW at 900 eV": -2.7}}, {"distance_Å": 1.3, "all_electrons_eV": 24.18, "VASP_eV": {"Al and Ca_pv at 400 eV": 15.59, "Al and Ca_sv at 400 eV": 21.88, "Al_sv_GW and Ca_sv_GW at 900 eV": 24.07}, "error_in_%": {"Al and Ca_pv at 400 eV": -35.5, "Al and Ca_sv at 400 eV": -9.5, "Al_sv_GW and Ca_sv_GW at 900 eV": -0.5}}, {"distance_Å": 1.4, "all_electrons_eV": 16.71, "VASP_eV": {"Al and Ca_pv at 400 eV": 13.09, "Al and Ca_sv at 400 eV": 16.11, "Al_sv_GW and Ca_sv_GW at 900 eV": 16.75}, "error_in_%": {"Al and Ca_pv at 400 eV": -21.7, "Al and Ca_sv at 400 eV": -3.6, "Al_sv_GW and Ca_sv_GW at 900 eV": 0.3}}, {"distance_Å": 1.5, "all_electrons_eV": 11.81, "VASP_eV": {"Al and Ca_pv at 400 eV": 10.54, "Al and Ca_sv at 400 eV": 11.79, "Al_sv_GW and Ca_sv_GW at 900 eV": 11.84}, "error_in_%": {"Al and Ca_pv at 400 eV": -10.7, "Al and Ca_sv at 400 eV": -0.1, "Al_sv_GW and Ca_sv_GW at 900 eV": 0.3}}, {"distance_Å": 1.6, "all_electrons_eV": 8.503, "VASP_eV": {"Al and Ca_pv at 400 eV": 8.239, "Al and Ca_sv at 400 eV": 8.623, "Al_sv_GW and Ca_sv_GW at 900 eV": 8.514}, "error_in_%": {"Al and Ca_pv at 400 eV": -3.1, "Al and Ca_sv at 400 eV": 1.4, "Al_sv_GW and Ca_sv_GW at 900 eV": 0.1}}, {"distance_Å": 1.8, "all_electrons_eV": 4.525, "VASP_eV": {"Al and Ca_pv at 400 eV": 4.724, "Al and Ca_sv at 400 eV": 4.612, "Al_sv_GW and Ca_sv_GW at 900 eV": 4.517}, "error_in_%": {"Al and Ca_pv at 400 eV": 4.4, "Al and Ca_sv at 400 eV": 1.9, "Al_sv_GW and Ca_sv_GW at 900 eV": -0.2}}, {"distance_Å": 2.0, "all_electrons_eV": 2.3, "VASP_eV": {"Al and Ca_pv at 400 eV": 2.489, "Al and Ca_sv at 400 eV": 2.354, "Al_sv_GW and Ca_sv_GW at 900 eV": 2.297}}]}, "notes_on_the_results": {"doubts": ["At 0.35 Å a coupled-cluster amplitude is over 0.25, so one determinant describes the pair poorly, and MP2 and CCSD(T) are less sure there."]}, "run_times": ["a free atom's levels in PySCF, in r²SCAN and then Hartree–Fock, to choose its frozen core, 2 runs (1 atoms): 2 to 3 s each on 16 vCPUs (AMD EPYC).", "all-electron runs of a free atom in PySCF: a search of its configurations in r²SCAN, and then LDA, PBE0, ωB97M-V, Hartree–Fock, MP2 and CCSD(T), 2 runs (1 atoms): 30 to 37 s each on 16 vCPUs (AMD EPYC).", "all-electron runs of the pair at each distance in PySCF: a search of its configurations in r²SCAN, and then LDA, PBE0, ωB97M-V, Hartree–Fock, MP2 and CCSD(T) (2 atoms): 6,082 s on 16 vCPUs (AMD EPYC).", "a search of the pair's configurations, in all-electron Hartree–Fock in PySCF (2 atoms): 263 s on 16 vCPUs (Intel Xeon).", "all-electron r²SCAN single points without spin in PySCF, of the pair and its atoms (2 atoms): 46 s on 16 vCPUs (AMD EPYC)."]}